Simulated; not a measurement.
{"formula": "BaAgIrF6", "space_group": "P312", "property": "infrared spectrum", "method": {"name": "r²SCAN, from the harmonic vibrations at Γ and the Born charges", "program": "dft", "known_error": "In our tests of r²SCAN on 200 measured infrared and Raman lines of 41 crystals, half of the frequencies were within 1.6% and nine in ten within 7%, soft ones worst, but no intensity was compared with a measurement."}, "notes": ["By symmetry, the optical modes are 3A1, seen in Raman spectra alone; 5A2, seen in infrared spectra alone; and 8E, seen in both Raman and infrared spectra.", "Only a few kinds of bond are examined in naming a mode's motion, so it may also stretch others.", "The lines are at their harmonic, transverse frequencies, and a negative one is imaginary. Stability away from Γ wasn't calculated. Intensities are areas, averaged over directions and for a mole of the formula as it's written. A relative one has the largest as 100, and is null where symmetry forbids the line. Brackets give the direction of the field that is absorbed. Only the main shares of the kinetic energy are given.", "The values leave out spin–orbit coupling.", "The remaining notes are on the crystal's structure and ground state.", "r²SCAN puts Cu's and Ag's filled d levels too high, so such a compound's gap is typically 1 to 2 eV too narrow, and can close.", "With spin–orbit coupling a gap in r²SCAN is usually too narrow, so it needn't be nearer the real one than the gap without."], "caution": "Some of these results are doubtful; see the notes after them.", "values": {"infrared_active_lines": 13, "strongest_line_cm-1": null, "as_calculated_for_the_unstable_structure": {"strongest_line_cm-1": 464, "its_intensity_km_per_mol": 882, "total_intensity_km_per_mol": 1774, "highest_polar_longitudinal_frequency_cm-1": 527, "lines": [{"frequency_cm-1": -41, "symmetry": "A2 (∥ c)", "relative_intensity": 2, "raman_active": false, "kinetic_energy": "F 44%, Ag 28%, Ir 17%"}, {"frequency_cm-1": 68, "symmetry": "E (⊥ c)", "relative_intensity": 4, "raman_active": true, "kinetic_energy": "F 72%, Ag 18%", "motion": "turns IrF₆ groups"}, {"frequency_cm-1": 81, "symmetry": "A2 (∥ c)", "relative_intensity": 1, "raman_active": false, "kinetic_energy": "Ag 49%, Ba 41%"}, {"frequency_cm-1": 92, "symmetry": "E (⊥ c)", "relative_intensity": 2, "raman_active": true, "kinetic_energy": "Ba 52%, Ag 33%"}, {"frequency_cm-1": 139, "symmetry": "E (⊥ c)", "relative_intensity": 16, "raman_active": true, "kinetic_energy": "F 49%, Ir 20%, Ba 19%"}, {"frequency_cm-1": 169, "symmetry": "A2 (∥ c)", "relative_intensity": 8, "raman_active": false, "kinetic_energy": "F 55%, Ba 23%, Ir 22%"}, {"frequency_cm-1": 173, "symmetry": "E (⊥ c)", "relative_intensity": 0, "raman_active": true, "kinetic_energy": "F 78%", "motion": "bends IrF₆ groups"}, {"frequency_cm-1": 180, "symmetry": "A1", "relative_intensity": null, "raman_active": true, "kinetic_energy": "F 100%", "motion": "bends IrF₆ groups"}, {"frequency_cm-1": 228, "symmetry": "E (⊥ c)", "relative_intensity": 0, "raman_active": true, "kinetic_energy": "F 98%", "motion": "bends IrF₆ groups"}, {"frequency_cm-1": 236, "symmetry": "A2 (∥ c)", "relative_intensity": 5, "raman_active": false, "kinetic_energy": "F 90%", "motion": "bends IrF₆ groups"}, {"frequency_cm-1": 266, "symmetry": "E (⊥ c)", "relative_intensity": 16, "raman_active": true, "kinetic_energy": "F 89%", "motion": "bends IrF₆ groups"}, {"frequency_cm-1": 305, "symmetry": "A1", "relative_intensity": null, "raman_active": true, "kinetic_energy": "F 100%", "motion": "bends IrF₆ groups"}, {"frequency_cm-1": 464, "symmetry": "E (⊥ c)", "relative_intensity": 100, "raman_active": true, "kinetic_energy": "F 80%, Ir 20%", "motion": "stretches Ir–F antisymmetrically"}, {"frequency_cm-1": 464, "symmetry": "A2 (∥ c)", "relative_intensity": 45, "raman_active": false, "kinetic_energy": "F 80%, Ir 20%", "motion": "stretches Ir–F antisymmetrically"}, {"frequency_cm-1": 501, "symmetry": "E (⊥ c)", "relative_intensity": 2, "raman_active": true, "kinetic_energy": "F 100%", "motion": "stretches Ir–F antisymmetrically"}, {"frequency_cm-1": 539, "symmetry": "A1", "relative_intensity": null, "raman_active": true, "kinetic_energy": "F 100%", "motion": "stretches Ir–F symmetrically"}]}}, "structure": {"cell": {"a": 5.931, "c": 5.243}, "sites": [["Ag", "1a", 0, 0, 0], ["Ba", "1d", "1/3", "2/3", 0.5], ["Ir", "1e", "2/3", "1/3", 0], ["F", "6l", 0.3855, 0.0511, 0.785]], "relaxed_in": "r²SCAN", "starting_structure": "a calculated one from the Alexandria database"}, "ground_state": {"method": "r²SCAN", "program": "dft", "energy_above_hull_meV_per_atom": 99, "magnetic_order": "none"}, "notes_on_the_results": {"notes": ["No line or strength counts as a value, since the structure is unstable.", "The Born charges, as means over directions and each element's atoms, are 1.30 for Ag, 2.79 for Ba, 2.50 for Ir and −1.10 for F. A line's dipole needn't follow from the mean Born charges, since their principal values run from 0.80 to 1.54 for Ag and from −1.92 to −0.45 for F.", "An imaginary frequency means that in r²SCAN the crystal would distort along that vibration. Moving the atoms along the vibration at 41i cm⁻¹ would lower the space group to P3."]}, "run_times": {"this_property": ["r²SCAN DFPT Γ-point phonons, permittivity and Born charges with their ground state (9 atoms, 5×5×5 k-mesh, further k-points of its own for the field's response): 25 s on 16 vCPUs (Intel Xeon)."]}}